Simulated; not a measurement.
{"formula": "ScAlTeO6", "space_group": "P-31c", "property": "surface energy and band edges", "of": {"face": "(1 0 -1 2)", "termination": "2 O, with 2 O at 0.32 Å and AlTe at 0.65 Å beneath it as cut"}, "method": {"name": "r²SCAN on a slab, with HSE06 for the band edges that are marked so", "program": "dft", "known_error": "In our tests on ten faces, ionisation energies were on average 0.4 eV off in HSE06 and 0.8 in r²SCAN, and up to 1.1 and 1.7 too low (MgO), and seven faces' affinities 0.3 and 0.4 eV off on average, and up to 0.9 and 1.2; the surface energy is untested."}, "notes": ["The band edges are the crystal's own, and leave out the face's states in the gap.", "The cut breaks 6.4 Sc–O (2.15 Å), 3.2 Al–O (1.90 Å) and 3.2 Te–O (1.92 Å) bonds per nm², for the two new faces together.", "The slab is bare and stoichiometric. A learned potential (PET-OMat) chose its cut and starting positions, from which r²SCAN relaxed it, with its middle held. A reconstruction may have been missed.", "The values leave out spin–orbit coupling.", "The remaining notes are on the crystal's structure and ground state.", "The gap in r²SCAN is typically 20 to 30% too narrow, by our tests."], "structure": {"cell": {"a": 4.957, "c": 9.149}, "sites": [["Sc", "2b", 0, 0, 0], ["Al", "2c", "1/3", "2/3", 0.25], ["Te", "2d", "2/3", "1/3", 0.25], ["O", "12i", 0.0026, 0.355, 0.1361]], "relaxed_in": "r²SCAN", "starting_structure": "a calculated one from the Alexandria database", "slab": {"atoms": 108, "thickness_A": 18.8, "surface_cell": {"a": 4.96, "b": 12.55, "gamma": 90.0}}}, "values": {"surface_energy_J_per_m2": 1.32, "ionisation_energy_eV": 8.03, "electron_affinity_eV": 4.03, "ionisation_energy_hse06_eV": 8.88, "electron_affinity_hse06_eV": 3.58, "gap_at_face_eV": 2.26, "filled_surface_states_above_valence_top_eV": 0.95, "empty_surface_states_below_conduction_bottom_eV": 0.79, "tensile_surface_stress_averaged_over_directions_N_per_m": 1.0, "outer_atoms_move_out_from_slab_middle_A": {"O": -0.01}}, "ground_state": {"method": "r²SCAN", "program": "dft", "energy_above_hull_meV_per_atom": 24, "magnetic_order": "none"}, "run_times": {"this_property": ["The learned potential PET-OMat, first guess at the structure, which DFT may not use (18 atoms): 8 s on 4 vCPUs (AMD EPYC).", "The learned potential PET-OMat, screening and relaxations of candidate slabs, 3 runs (at most 128 atoms): from 1.9 min (1 face) to 8.1 min (14 faces) on 16 vCPUs (AMD EPYC), summing to 14 min.", "r²SCAN relaxation in a fixed cell, 6 runs (cell with vacuum): from 46 s (72 atoms, 8 k-points, 8 steps) to 2.1 min (180 atoms, 4 k-points, 6 steps) on 16 vCPUs (Intel Xeon), summing to 8.8 min.", "r²SCAN single point, 11 runs: from 8 s (36 atoms, 45 k-points) to 1.8 min (180 atoms, 6 k-points, cell with vacuum) on 16 vCPUs (Intel Xeon), summing to 7.5 min.", "r²SCAN single point (18 atoms, 80 k-points): 35 s on 4 vCPUs (Intel Xeon).", "r²SCAN single point with band energies, 3 runs (cell with vacuum): from 2.0 min (108 atoms, 15 k-points, bands at 29 k-points) to 3.8 min (180 atoms, 6 k-points, bands at 14 k-points) on 16 vCPUs (Intel Xeon), summing to 8.0 min.", "r²SCAN single point with band energies, 2 runs (18 atoms, bands at 1 k-point): 6 s (32 k-points) and 6 s (48 k-points) on 4 vCPUs (Intel Xeon).", "HSE06 single point with band energies (18 atoms, 32 k-points, bands at 3 k-points): 28 s on 16 vCPUs (AMD EPYC).", "HSE06 single point, 3 runs (cell with vacuum): from 91 s (72 atoms, 3 k-points) to 8.0 min (108 atoms, 4 k-points) on 16 vCPUs (Intel Xeon), summing to 14 min.", "Together these used 14 vCPU-hours.", "These runs were for 3 cuts of its faces together."]}}